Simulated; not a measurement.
{"formula": "La2FeCuC", "space_group": "P4/mmm", "property": "relaxed structure and formation energy", "method": {"name": "r²SCAN", "program": "dft", "known_error": "On magnetic metals in our tests, it missed measured formation enthalpies by 0.08 eV per atom and volumes by 2% on average. Its competing phases and elements may have used any of our builds. Put on one zero, their energies agreed within 0.13 meV per atom in nine of ten, but about one magnetic run in fifty ended in another state."}, "notes": ["A learned potential took the relaxation's first steps, and DFT finished it. No distortion of lower symmetry was looked for, except any that an order of spins or orbitals brings, so the crystal may be unstable against one.", "The hull is built from a list of measured and predicted phases of these elements, in the same method. Most of those were relaxed by a learned potential and then loosely by DFT, which in a few left the potential's cell as it was.", "In our tests the cohesive energies of 22 transition metals missed by 0.4 eV per atom on average, and a compound carries its elements' errors in proportion.", "The states at the Fermi level are averaged over about 0.1 eV.", "Our list of phases has no other structure of this formula, so none was compared.", "r²SCAN puts the magnetic metals Cr, Fe and Co too low in energy beside many of their compounds, so one that has been made can seem unstable, most of all where that element is among its competing phases. In our tests, the formation energies of CoSb, Co₂P, Zr₂Co, HfCo₂, FeGe, FeSi and Cr₃Si lay about 0.1 to 0.2 eV per atom above measured ones, but those of Pt's alloys with Cr or Fe (CrPt₃, FePt, FePt₃ and Fe₃Pt) lay about as far below.", "r²SCAN can give a metal moments that are too large, or that the real one lacks, and can choose the wrong order."], "structure": {"cell": {"a": 5.313, "c": 3.735}, "sites": [["La", "2e", 0, 0.5, 0.5], ["Fe", "1a", 0, 0, 0], ["Cu", "1c", 0.5, 0.5, 0], ["C", "1b", 0, 0, 0.5]], "relaxed_in": "r²SCAN", "before_relaxation": {"source": "a calculated one from the Alexandria database", "space_group": "P4/mmm", "cell": {"a": 5.279, "c": 3.672}, "sites": [["La", "2e", 0, 0.5, 0.5], ["Fe", "1a", 0, 0, 0], ["Cu", "1c", 0.5, 0.5, 0], ["C", "1b", 0, 0, 0.5]]}}, "values": {"formation_energy_eV_per_atom": -0.114, "energy_above_hull_meV_per_atom": 69, "cohesive_energy_eV_per_atom": 4.92, "band_gap_eV": 0.0, "states_at_fermi_level_per_eV_per_atom": 0.58, "unenhanced_sommerfeld_coefficient_mJ_per_K2_per_mol_of_atoms": 1.36, "density_g_per_cm3": 6.45, "volume_Å3_per_atom": 21.08, "magnetic_order": "antiferromagnetic", "kind_of_order_is_decided_in_this_method": true, "net_moment_μB_per_formula_unit": 0.0, "dimensions_of_bonding": 3, "is_polar": false, "nearest_neighbours_Å": {"Fe–C": 1.87, "La–C": 2.66, "La–Cu": 3.25}, "neighbours": {"La": "2 C at 2.66 Å (180° apart), 4 Fe at 3.25 Å, 4 Cu at 3.25 Å and 6 La (2 at 3.74 and 4 at 3.76 Å)", "Fe": "2 C at 1.87 Å (180° apart) and 8 La at 3.25 Å", "Cu": "8 La at 3.25 Å [cube]", "C": "2 Fe at 1.87 Å (180° apart) and 4 La at 2.66 Å [CFe₂La₄ octahedron]"}, "shortest_distances_of_other_pairs_Å": {"Fe–Fe": 3.74, "Cu–Cu": 3.74, "Fe–Cu": 3.76}, "lowest_mixture_of_other_formulas": [{"formula": "La2C", "space_group": "R-3m", "share_of_atoms": 0.354, "formation_energy_eV_per_atom": -0.223, "structure_is_by_analogy": true}, {"formula": "LaCu2", "space_group": "P6/mmm", "share_of_atoms": 0.3, "formation_energy_eV_per_atom": -0.195, "structure_is_from": "the Materials Project"}, {"formula": "La7Fe4C9", "space_group": "C2/m", "share_of_atoms": 0.182, "formation_energy_eV_per_atom": -0.253, "structure_is_by_analogy": true}, {"formula": "Fe", "share_of_atoms": 0.164}], "energy_above_that_mixture_meV_per_atom": 69}, "notes_on_the_results": {"notes": ["The formation energy is relative to double hcp La, ferromagnetic bcc Fe, fcc Cu and graphite."]}, "run_times": {"relaxation_and_ground_state": ["The learned potential PET-OMat, first guess at the structure, which DFT may not use (5 atoms): 9 s on 4 vCPUs (AMD EPYC).", "r²SCAN single point, 25 runs: from 7 s (5 atoms, 432 k-points, light settings) to 39 s (10 atoms, 216 k-points, spin-polarised, light settings) on 4 vCPUs (AMD EPYC), summing to 8.7 min.", "r²SCAN single point, 4 runs (20 atoms, 128 k-points, spin-polarised, light settings): 19 to 29 s each on 16 vCPUs (AMD EPYC), summing to 1.7 min.", "r²SCAN relaxation, 2 runs (5 atoms, 350 k-points, spin-polarised): 24 s (5 steps) and 31 s (7 steps) on 4 vCPUs (AMD EPYC).", "r²SCAN relaxation, 2 runs (10 atoms, spin-polarised): 11 s (245 k-points, 5 steps) and 23 s (160 k-points, 7 steps) on 16 vCPUs (AMD EPYC).", "r²SCAN single point with band energies (10 atoms, 400 k-points, bands at 123 k-points, spin-polarised): 16 s on 16 vCPUs (AMD EPYC).", "Together these used 80 vCPU-minutes."]}}